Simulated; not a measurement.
{"material": "amorphous As₃₂Se₆₈", "nominal_atomic_percent": {"As": 32.0, "Se": 68.0}, "how_its_cells_were_made": "A learned potential (a NEP) cooled 6 melts of about 100 atoms (starting temperature 1200 K) at 0.7 K/ps, under 0.3 GPa, and another, PET-MAD, annealed them. VASP, in r²SCAN+rVV10 without spin, then relaxed each glass's atoms and volume at 0 K. The melts were cooled under a load, which was chosen to bring six trial glasses near their measured densities. So fast a quench leaves more disorder than a real glass has, and the composition may really crystallise or unmix.", "cell": "Number 1 of 6. One cell's values scatter about the glass's.", "atoms_in_the_cell": {"As": 32, "Se": 68}, "structure": {"method": "A learned potential's quench, last relaxed in r²SCAN+rVV10 by our DFT code.", "cubic_cell_side_angstrom": 14.447, "positions_angstrom": {"As": [[11.71, 4.72, 0.24], [4.36, 12.09, 0.63], [3.84, 10.11, 6.59], [11.09, 8.92, 9.92], [11.35, 8.58, 0.8], [1.12, 3.15, 8.29], [3.96, 12.98, 8.32], [4.63, 2.57, 12.16], [6.96, 1.08, 10.19], [4.86, 5.4, 9.02], [8.06, 6.66, 10.47], [11.55, 14.38, 9.59], [0.75, 3.84, 4.17], [11.57, 12.08, 13.77], [4.98, 13.71, 4.68], [12.35, 13.69, 2.48], [5.21, 5.31, 14.33], [14.05, 9.92, 1.73], [8.52, 13.0, 8.56], [8.3, 4.42, 3.1], [7.7, 11.24, 5.5], [3.65, 4.1, 5.97], [8.12, 8.26, 2.75], [11.05, 4.21, 11.45], [11.51, 1.23, 13.58], [0.36, 9.34, 8.0], [14.25, 1.94, 1.03], [12.92, 1.12, 6.7], [11.13, 10.74, 4.37], [3.08, 3.28, 1.52], [2.38, 10.94, 12.53], [6.72, 8.87, 14.23]], "Se": [[5.39, 3.02, 0.77], [8.37, 10.73, 7.79], [4.74, 1.93, 9.8], [9.97, 13.89, 14.04], [0.83, 0.81, 6.16], [7.07, 0.28, 3.99], [13.18, 2.6, 8.62], [13.21, 13.98, 11.34], [13.73, 7.24, 8.65], [13.36, 9.06, 13.99], [2.34, 8.28, 7.1], [13.08, 4.01, 12.81], [5.48, 4.86, 11.97], [1.83, 0.85, 8.28], [4.0, 9.37, 11.6], [10.06, 9.19, 12.07], [9.92, 5.44, 13.2], [2.54, 6.0, 9.5], [7.7, 4.53, 5.41], [9.68, 3.7, 8.37], [10.13, 2.0, 11.8], [4.39, 8.33, 13.66], [13.51, 13.04, 0.45], [10.73, 6.5, 5.21], [2.59, 5.4, 4.23], [7.94, 9.92, 11.24], [4.75, 10.73, 8.74], [6.2, 9.54, 2.03], [13.86, 9.21, 5.82], [6.64, 13.12, 10.12], [8.47, 2.66, 6.67], [10.81, 2.6, 1.04], [11.7, 9.86, 6.57], [14.11, 0.77, 3.16], [7.56, 13.08, 2.39], [2.53, 12.79, 2.06], [10.41, 5.66, 3.04], [5.22, 2.86, 4.61], [1.83, 9.06, 1.9], [10.16, 12.53, 10.26], [12.56, 13.39, 7.68], [6.7, 1.42, 12.55], [7.13, 10.98, 13.15], [2.45, 12.08, 6.57], [13.12, 12.15, 4.17], [2.04, 1.5, 0.23], [9.63, 12.56, 4.9], [4.98, 5.95, 6.66], [2.53, 10.8, 3.34], [6.13, 13.73, 0.63], [5.68, 14.05, 6.95], [12.67, 8.2, 2.78], [5.99, 7.48, 9.43], [8.07, 4.23, 10.04], [10.52, 10.9, 1.18], [6.74, 6.28, 2.96], [12.91, 7.6, 10.81], [8.27, 8.9, 5.09], [0.06, 4.24, 1.88], [2.83, 5.26, 0.15], [1.79, 3.98, 10.47], [12.03, 4.85, 6.23], [13.7, 11.69, 11.11], [3.62, 12.96, 12.95], [3.6, 1.18, 4.09], [1.49, 11.55, 10.39], [9.61, 7.33, 8.79], [14.18, 5.54, 5.52]]}}, "density": {"method": "The volume that VASP's r²SCAN+rVV10 gave after the learned potential's quench.", "known_error": "It was about 4% under the measured density in 32 chalcogenide glasses and films.", "g_per_cm3": 4.28}, "thermal_conductivity": {"method": "Calculated by the harmonic theory of Allen and Feldman, in r²SCAN+rVV10 without spin, by our plane-wave PAW DFT code. That relaxed the cell's atoms again at its volume, to 0.003 eV/Å, and found its force constants by perturbation theory, at 300 eV and Γ. They were interpolated to 4×4×4 wavevectors, with the long-ranged forces of the Born charges. A mode's diffusivity sums its couplings to the others by the heat flux, and we gave that sum's delta function a Gaussian's standard deviation of 0.36 meV, which is four spacings of the lower half of the modes. The modes have Bose–Einstein statistics, and the structure is frozen at every temperature. Anharmonicity, the long free paths of sound waves, any electrons' heat and a film's interfaces are left out.", "known_error": "It usually reads low, and it failed its check on changes. For about 35 chalcogenide glasses and films at room temperature, it gave a median of about 0.75 of the measured value, and 0.6 to 1.15 for eight in ten. Most bulk selenides read about 0.7, as did Ge₂Sb₂Te₅, the best-measured film, while one laboratory's films and two Te-rich glasses mostly read high. It followed the changes among bulk Ge–Ga–Se glasses, but among like tellurides it did worse than assuming none. Other temperatures are unchecked, and many such glasses soften or crystallise below 600 K.", "at_300_k_w_per_m_k": 0.145, "along_x_y_and_z_at_300_k_w_per_m_k": [0.159, 0.118, 0.159], "by_temperature_w_per_m_k": {"100 K": 0.129, "150 K": 0.138, "200 K": 0.142, "250 K": 0.144, "300 K": 0.145, "400 K": 0.146, "500 K": 0.147, "600 K": 0.147}}, "dielectric_response": {"method": "Perturbation theory in r²SCAN+rVV10 by our DFT code, on one shifted k-point, with the ions' part from the harmonic modes at Γ. One soft mode can dominate that part in a cell.", "known_error": "These weren't checked against measurements, and defect levels in a quenched cell's gap can inflate them. In 99 chalcogenide cells the electronic constant was a median 6% above that of a method in VASP, and the static one 9%.", "electronic_dielectric_constant": 7.6, "static_dielectric_constant": 9.84, "mean_born_charges_e": {"As": 1.75, "Se": -0.82}}, "run_times": ["r²SCAN+rVV10 relaxation, perturbation theory with a field and Allen–Feldman sums in our DFT code (100 atoms): 1,231 s on 16 vCPUs (AMD EPYC)."]}